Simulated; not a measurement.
{"material": "amorphous SiO₂/largely crystalline HfO₂ with an oxide layer of 75% U and 25% Yb", "family": "dipole layers between amorphous silica and largely crystalline hafnia", "design": {"dopant": "U", "codopant": "Yb", "share": 25}, "added_cations_1e14_per_cm2": {"U": 5.44, "Yb": 1.81}, "method": "Learned potentials made this structure. NEP89 quenched the two films, and PET-MAD relaxed them, and then, with every mass set to 25 u, melted the middle of the stack at 5000 K, held it at 3200 K for 4.5 ps, cooled it to 1400 K in 9 ps and then to 100 K, and relaxed it. r²SCAN in VASP at 420 eV (PAW, Γ point, dipole correction) then relaxed it for up to 12 steps, towards 0.12 eV/Å. Atoms tagged 0 stayed where the potentials put them, and those tagged 2 moved as one body. A threshold shift is the vacuum step of a blank, which is the same stack with a layer of HfO₂, less this stack's. The learned potential is poor for open 4f shells, so it melted Lu in place of Yb, and only the DFT relaxation tells the two apart. There Yb is trivalent, with its 4f electrons held in the core, so their levels are left out of the gap. Our DFT code has no PAW file of Eu, Gd or Yb with 4f in the core, so VASP calculated these cells. The undoped ones are our DFT code's.", "check_against_measurements": "This method missed its check: for six elements, differences between mean shifts were 0.32 V off, where 0.25 was allowed and predicting no change gives 0.44. That supports a large change's direction, and not its size. The other quantities are unchecked. No measured shift was compared for U. No measured shift was compared for Yb.", "limits": "There is no silicon channel, gate metal or fixed charge, and the layer was put at the interface by hand. The potentials have no explicit long-range electrostatics. PET-MAD's energies favour large dipoles more than r²SCAN's do, so it probably exaggerates differences between layers. The slab's free faces can set its gap. The melt's height is fixed by an assumed volume for each oxide, which the added thickness mostly repeats.", "note": "This is one small glass. Its step scatters from glass to glass by 0.6 to 1.2 V, depending on the layer, so only the mean of many is a prediction. A state's shares are of its weight inside VASP's PAW spheres, and another division would give other shares.", "zero_of_the_shifts": "The blank only adds HfO₂ to HfO₂, which should shift nothing, yet its vacuum step lies 0.26 ± 0.05 V from that of the stack with no layer, for an unknown cause. So the zero of these shifts is unsure by about that much, and those from the blank were mostly more negative than the measured ones. This layer's mean shift is negative from the blank and positive from the stack with no layer, so the calculation doesn't show which way it moves a threshold.", "threshold_shift_of_all_cells_V": {"mean": -0.079, "standard_error": 0.065, "cells": 127, "mean_from_the_stack_with_no_layer": 0.186}, "r2SCAN": {"vacuum_step_hafnia_less_silica_eV": -1.617, "slab_gap_eV": 1.532, "highest_filled_state_shares": {"Si": 0.0, "O": 0.92, "Hf": 0.06, "U": 0.02, "Yb": 0.0}, "lowest_empty_state_shares": {"Si": 0.0, "O": 0.06, "Hf": 0.01, "U": 0.92, "Yb": 0.0}, "threshold_shift_V": -0.785, "largest_force_left_eV_per_angstrom": 0.233, "dopants": {"U": {"effective_coordination_number": 4.12, "oxygen_bond_angstrom": 2.002, "share_of_its_oxygens_on_Si": 0.12, "share_of_its_oxygens_on_Hf": 0.65}, "Yb": {"effective_coordination_number": 5.92, "oxygen_bond_angstrom": 2.242, "share_of_its_oxygens_on_Si": 0.31, "share_of_its_oxygens_on_Hf": 0.62}}, "Si_O_Si_bridges": 42, "oxygens_on_one_Si": 12, "O_O_bonds": 0}, "structure_from_the_learned_potentials": {"cell_angstrom": [10.5, 10.5, 30.0], "elements": "Si O O O O O Si Si Si O O Si O O O O Si O Si O O Si Si O O O Si O O Si O O Si Si O Si O Si O O Si Si Si O O O O O Si O O O O O O O O O Si O O O Si O Si O Si O O O Si O Hf Hf Hf O O O O O O O O O O O O Hf Hf Hf O O Hf Hf Hf O Hf Hf O Hf Hf O O O O O Hf O O O Hf Hf O Hf O O O Hf O Hf O O O O O O O O Hf O O O O O O Hf Hf Hf O Hf O O O O O U O O O O O U O O U Yb O U O O O O O O O O O U O Yb O U O", "tags": "11100010111010010101100000010100011110001100100101010010101101101001010122221122211221111112112221212121112211112111221221111222221221212221112211111111111111111111111111111", "positions_angstrom": [[9.02, 5.618, 11.498], [8.783, 5.153, 9.928], [4.729, 0.294, 9.976], [1.648, 9.165, 5.631], [3.771, 7.743, 5.253], [7.476, 1.032, 5.894], [8.822, 4.406, 14.489], [8.667, 5.42, 8.307], [4.838, 8.598, 13.405], [2.374, 1.172, 11.238], [7.251, 0.291, 15.004], [5.131, 8.196, 6.04], [0.737, 10.492, 12.879], [7.151, 5.95, 8.187], [3.136, 3.356, 7.196], [6.203, 8.543, 12.526], [9.757, 3.975, 6.284], [4.455, 9.968, 14.199], [4.71, 3.02, 7.168], [4.576, 2.63, 11.284], [1.712, 4.367, 9.386], [0.182, 9.459, 6.247], [2.316, 7.725, 5.949], [6.136, 0.165, 7.916], [9.752, 8.157, 5.909], [8.655, 4.036, 7.473], [6.038, 0.501, 6.356], [1.686, 9.03, 10.865], [9.465, 2.635, 5.479], [1.572, 4.956, 10.911], [4.958, 1.707, 6.23], [1.26, 6.576, 5.53], [10.224, 6.617, 6.094], [2.815, 7.897, 11.094], [1.152, 1.25, 15.364], [5.27, 1.873, 10.051], [1.974, 6.542, 16.951], [5.891, 5.716, 7.198], [1.317, 1.88, 8.498], [0.708, 3.971, 7.002], [6.28, 10.391, 9.508], [3.138, 2.38, 11.989], [0.189, 0.71, 8.656], [9.818, 6.382, 7.666], [8.546, 9.622, 12.299], [0.458, 9.828, 7.823], [9.933, 0.17, 5.531], [6.832, 1.351, 10.115], [9.016, 1.282, 6.247], [0.122, 5.282, 11.56], [6.062, 6.858, 6.024], [0.072, 0.418, 10.237], [9.345, 1.273, 7.868], [4.539, 5.926, 8.09], [3.834, 7.858, 9.853], [2.402, 7.455, 7.559], [8.336, 7.116, 11.532], [9.585, 5.311, 5.356], [1.225, 0.014, 11.342], [2.323, 3.828, 11.837], [4.741, 8.423, 7.611], [3.594, 8.3, 12.408], [0.741, 7.581, 17.415], [5.104, 2.772, 8.712], [7.547, 8.566, 11.626], [5.697, 9.625, 5.533], [1.774, 3.389, 8.067], [5.864, 2.578, 16.334], [5.662, 4.224, 6.598], [2.286, 6.377, 11.069], [3.788, 7.325, 8.366], [7.049, 9.103, 10.115], [4.351, 4.593, 24.307], [7.851, 9.846, 24.325], [6.101, 1.929, 23.211], [7.851, 0.814, 22.933], [2.522, 7.406, 21.131], [8.41, 1.88, 12.3], [6.103, 8.551, 24.695], [4.352, 3.34, 22.722], [7.855, 8.595, 22.74], [1.627, 3.573, 16.413], [4.419, 2.119, 18.885], [6.099, 5.74, 24.74], [6.098, 0.495, 24.747], [0.427, 2.77, 13.466], [6.07, 7.377, 21.161], [4.896, 4.166, 17.22], [2.686, 6.139, 19.485], [3.56, 6.408, 15.481], [2.654, 4.706, 21.018], [4.351, 0.813, 22.925], [7.724, 8.346, 20.406], [1.004, 3.533, 20.588], [4.351, 9.847, 24.322], [0.851, 0.814, 22.926], [0.851, 4.595, 24.313], [4.407, 8.636, 20.602], [4.353, 8.593, 22.739], [9.557, 1.286, 19.201], [7.85, 4.593, 24.311], [0.506, 10.288, 19.38], [2.601, 0.497, 24.743], [2.634, 9.927, 20.728], [9.862, 2.142, 20.976], [1.066, 4.892, 19.03], [2.603, 7.183, 23.22], [9.598, 3.301, 24.686], [9.652, 4.676, 20.816], [7.638, 2.258, 19.008], [4.282, 3.397, 20.584], [0.899, 8.772, 20.656], [9.604, 8.554, 24.696], [6.257, 0.789, 19.476], [6.364, 0.04, 17.47], [6.797, 4.398, 18.003], [7.852, 6.069, 22.927], [9.6, 1.932, 23.215], [4.177, 7.386, 19.121], [9.603, 7.184, 23.221], [2.603, 5.742, 24.74], [9.907, 6.658, 17.26], [5.868, 2.035, 21.07], [9.61, 7.856, 21.057], [2.639, 2.134, 20.994], [2.602, 3.302, 24.678], [0.846, 3.341, 22.729], [9.602, 0.496, 24.747], [2.601, 1.93, 23.209], [7.851, 3.341, 22.726], [9.681, 10.059, 14.843], [9.601, 5.742, 24.741], [0.853, 6.066, 22.926], [8.283, 10.394, 19.804], [0.852, 8.592, 22.739], [0.268, 4.762, 17.178], [0.851, 9.848, 24.322], [6.102, 7.184, 23.219], [6.1, 3.299, 24.68], [7.804, 2.962, 16.867], [3.812, 4.397, 15.525], [8.931, 0.955, 17.153], [4.352, 6.066, 22.922], [2.601, 8.554, 24.693], [7.772, 8.373, 18.315], [7.815, 4.43, 20.447], [7.867, 4.912, 15.744], [4.885, 7.361, 14.43], [8.617, 2.791, 14.868], [3.231, 2.212, 13.583], [4.331, 10.145, 19.066], [8.152, 9.671, 16.609], [2.253, 5.643, 14.071], [2.321, 8.362, 14.93], [9.019, 0.788, 13.543], [5.167, 0.636, 15.817], [5.159, 6.117, 16.812], [2.684, 0.741, 18.992], [1.195, 2.149, 18.917], [3.112, 0.296, 16.816], [1.193, 7.668, 18.99], [8.526, 4.898, 12.933], [3.899, 4.587, 18.877], [0.558, 9.035, 16.773], [7.545, 8.097, 15.797], [7.857, 6.24, 19.585], [9.481, 3.506, 17.931], [1.744, 10.088, 15.107], [10.304, 4.844, 15.041], [7.296, 6.446, 17.327], [5.966, 4.648, 20.744], [1.763, 3.737, 14.37], [6.134, 9.734, 20.703]]}, "structure_after_r2SCAN": {"cell_angstrom": [10.5, 10.5, 30.0], "elements": "Si O O O O O Si Si Si O O Si O O O O Si O Si O O Si Si O O O Si O O Si O O Si Si O Si O Si O O Si Si Si O O O O O Si O O O O O O O O O Si O O O Si O Si O Si O O O Si O Hf Hf Hf O O O O O O O O O O O O Hf Hf Hf O O Hf Hf Hf O Hf Hf O Hf Hf O O O O O Hf O O O Hf Hf O Hf O O O Hf O Hf O O O O O O O O Hf O O O O O O Hf Hf Hf O Hf O O O O O U O O O O O U O O U Yb O U O O O O O O O O O U O Yb O U O", "tags": "11100010111010010101100000010100011110001100100101010010101101101001010122221122211221111112112221212121112211112111221221111222221221212221112211111111111111111111111111111", "positions_angstrom": [[9.06, 5.699, 11.403], [8.786, 5.149, 9.903], [4.688, 0.279, 9.945], [1.648, 9.165, 5.631], [3.771, 7.743, 5.253], [7.476, 1.032, 5.894], [8.648, 4.538, 14.288], [8.667, 5.42, 8.307], [4.853, 8.503, 13.257], [2.351, 1.087, 11.283], [7.01, 0.598, 14.691], [5.131, 8.196, 6.04], [0.609, 10.458, 12.824], [7.151, 5.95, 8.187], [3.136, 3.356, 7.196], [6.214, 8.328, 12.392], [9.757, 3.975, 6.284], [4.668, 9.838, 14.134], [4.71, 3.02, 7.168], [4.553, 2.554, 11.323], [1.758, 4.343, 9.411], [0.182, 9.459, 6.247], [2.316, 7.725, 5.949], [6.136, 0.165, 7.916], [9.752, 8.157, 5.909], [8.655, 4.036, 7.473], [6.038, 0.501, 6.356], [1.564, 8.953, 10.819], [9.465, 2.635, 5.479], [1.615, 4.934, 10.93], [4.958, 1.707, 6.23], [1.26, 6.576, 5.53], [10.224, 6.617, 6.094], [2.775, 7.9, 11.06], [0.657, 1.326, 15.18], [5.245, 1.854, 10.044], [1.575, 6.641, 16.722], [5.891, 5.716, 7.198], [1.317, 1.88, 8.498], [0.708, 3.971, 7.002], [6.243, 10.376, 9.487], [3.121, 2.291, 12.034], [0.189, 0.71, 8.656], [9.818, 6.382, 7.666], [8.351, 9.802, 12.172], [0.458, 9.828, 7.823], [9.933, 0.17, 5.531], [6.797, 1.317, 10.136], [9.016, 1.282, 6.247], [0.144, 5.296, 11.513], [6.062, 6.858, 6.024], [0.033, 0.421, 10.231], [9.345, 1.273, 7.868], [4.539, 5.926, 8.09], [3.808, 7.865, 9.842], [2.402, 7.455, 7.559], [8.511, 7.248, 11.411], [9.585, 5.311, 5.356], [1.171, -0.046, 11.304], [2.315, 3.758, 11.884], [4.741, 8.423, 7.611], [3.547, 8.527, 12.287], [0.366, 7.708, 17.156], [5.104, 2.772, 8.712], [7.54, 8.575, 11.511], [5.697, 9.625, 5.533], [1.774, 3.389, 8.067], [5.606, 2.884, 16.028], [5.662, 4.224, 6.598], [2.37, 6.335, 11.117], [3.788, 7.325, 8.366], [7.008, 9.06, 10.015], [3.927, 4.886, 23.965], [7.427, 10.138, 23.983], [5.676, 2.221, 22.868], [7.427, 1.106, 22.591], [2.116, 7.691, 20.812], [8.439, 2.065, 12.092], [5.678, 8.844, 24.352], [3.928, 3.633, 22.38], [7.43, 8.888, 22.398], [1.22, 3.634, 16.289], [4.018, 2.485, 18.531], [5.674, 6.033, 24.398], [5.673, 0.787, 24.404], [0.278, 2.863, 13.271], [5.627, 7.659, 20.801], [4.599, 4.341, 17.064], [2.284, 6.4, 19.2], [3.251, 6.544, 15.259], [2.229, 4.962, 20.733], [3.927, 1.105, 22.583], [7.299, 8.617, 20.082], [0.562, 3.822, 20.296], [3.926, 10.14, 23.98], [0.426, 1.107, 22.584], [0.426, 4.887, 23.97], [3.997, 8.911, 20.268], [3.929, 8.885, 22.397], [9.161, 1.521, 18.884], [7.425, 4.886, 23.969], [0.124, 10.54, 19.066], [2.176, 0.79, 24.401], [2.212, 10.204, 20.394], [9.419, 2.434, 20.648], [0.703, 5.121, 18.748], [2.178, 7.476, 22.877], [9.173, 3.594, 24.344], [9.272, 4.971, 20.548], [7.244, 2.496, 18.736], [3.897, 3.719, 20.296], [0.473, 9.006, 20.331], [9.18, 8.846, 24.354], [5.846, 1.068, 19.14], [5.923, 0.4, 17.108], [6.506, 4.617, 17.774], [7.427, 6.361, 22.585], [9.176, 2.224, 22.872], [3.656, 7.754, 18.754], [9.178, 7.477, 22.878], [2.178, 6.034, 24.398], [9.506, 6.837, 16.965], [5.433, 2.302, 20.726], [9.185, 8.152, 20.716], [2.247, 2.397, 20.648], [2.178, 3.594, 24.336], [0.422, 3.634, 22.386], [9.178, 0.789, 24.405], [2.177, 2.223, 22.867], [7.426, 3.634, 22.383], [9.324, 10.095, 14.717], [9.176, 6.034, 24.398], [0.428, 6.359, 22.584], [7.875, 10.635, 19.46], [0.427, 8.884, 22.396], [-0.111, 4.928, 16.933], [0.426, 10.141, 23.979], [5.677, 7.476, 22.877], [5.675, 3.592, 24.337], [7.501, 3.137, 16.596], [3.398, 4.482, 15.445], [8.544, 1.22, 16.887], [3.928, 6.359, 22.58], [2.177, 8.846, 24.35], [7.299, 8.595, 17.986], [7.452, 4.6, 20.088], [7.725, 5.086, 15.549], [4.66, 7.147, 14.099], [8.406, 2.948, 14.662], [3.215, 2.071, 13.65], [3.909, 10.5, 18.77], [7.624, 9.925, 16.3], [2.004, 5.705, 13.874], [2.237, 8.492, 14.845], [8.901, 0.931, 13.383], [4.747, 1.039, 15.277], [4.848, 6.258, 16.569], [2.269, 1.049, 18.765], [0.784, 2.394, 18.642], [2.81, 0.562, 16.411], [0.73, 7.833, 18.739], [8.396, 5.015, 12.753], [3.608, 4.954, 18.673], [0.337, 9.189, 16.564], [7.1, 8.298, 15.482], [7.484, 6.449, 19.324], [9.13, 3.699, 17.778], [1.45, 10.192, 14.992], [10.145, 4.965, 14.8], [6.996, 6.644, 17.016], [5.619, 4.897, 20.488], [1.558, 3.793, 14.289], [5.718, 10.002, 20.329]]}, "run_times": ["melt and quench of 2 cells with the learned potential PET-MAD, 64 runs (173 atoms): 2,969 to 5,810 s each on 4 vCPUs (AMD EPYC, Intel Xeon).", "r²SCAN relaxation in VASP, 127 runs (173 atoms): 1,730 to 6,597 s each on 16 vCPUs (AMD EPYC, Intel Xeon).", "HSE06 single point in VASP, 4 runs (173 atoms): 1,782 to 3,195 s each on 16 vCPUs (AMD EPYC, Intel Xeon).", "r²SCAN relaxation in VASP, with no result as it passed its time limit: 24,004 s on 16 vCPUs (Intel Xeon)."]}